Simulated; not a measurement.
{"material": "amorphous SiO₂/largely crystalline HfO₂ with an oxide layer of Lu, at 3.6×10¹⁴ cations/cm²", "family": "thinner and thicker dipole layers between amorphous silica and largely crystalline hafnia", "design": {"dopant": "Lu", "codopant": null, "share": 50, "cations": 4}, "added_cations_1e14_per_cm2": {"Lu": 3.63}, "method": "Learned potentials made this structure. NEP89 quenched the two films, and PET-MAD relaxed them, and then, with every mass set to 25 u, melted the middle of the stack at 5000 K, held it at 3200 K for 4.5 ps, cooled it to 1400 K in 9 ps and then to 100 K, and relaxed it. r²SCAN at 500 eV (PAW, Γ point, dipole correction) then relaxed it for up to 12 steps, towards 0.12 eV/Å. Atoms tagged 0 stayed where the potentials put them, and those tagged 2 moved as one body. The undoped stacks' and crystalline oxides' values were calculated beforehand in the DFT code, with the same PAW files. A threshold shift is the vacuum step of a blank, which is the same stack with a layer of HfO₂, less this stack's. The blank's layer has as many cations as this one. What HSE06 adds to the blank is taken from a blank with eight. No cell was tested for whether bonds still join the silica to the hafnia.", "check_against_measurements": "At this dose the method failed its check. With La, Al and Y, mean shifts from the blank were 0.165 V off, where predicting no shift gives 0.166, though the three came out in the measured order. From the stack with no layer, which wasn't the check's zero, they were 0.05 V off. The measured values were interpolated or scaled from other doses, and the other elements and quantities are unchecked at this one. No measured shift was compared for Lu.", "limits": "There is no silicon channel, gate metal or fixed charge, and the layer was put at the interface by hand. The potentials have no explicit long-range electrostatics. PET-MAD's energies favour large dipoles more than r²SCAN's do, so it probably exaggerates differences between layers. The slab's free faces can set its gap. The melt's height is fixed by an assumed volume for each oxide, which the added thickness mostly repeats.", "note": "This is one small glass. Its step scatters from glass to glass by 0.6 to 1.2 V, depending on the layer, so only the mean of many is a prediction. A state's shares are as the DFT code divides it among the atoms, and another division would give other shares.", "zero_of_the_shifts": "The blank only adds HfO₂ to HfO₂, which should shift nothing, yet its vacuum step lies 0.21 ± 0.05 V from that of the stack with no layer, for an unknown cause. So the zero of these shifts is unsure by about that much, and those from the blank were mostly more negative than the measured ones. This layer's mean shift is negative from the blank and positive from the stack with no layer, so the calculation doesn't show which way it moves a threshold.", "threshold_shift_of_all_cells_V": {"mean": -0.047, "standard_error": 0.087, "cells": 128, "mean_from_the_stack_with_no_layer": 0.166}, "r2SCAN": {"vacuum_step_hafnia_less_silica_eV": -3.098, "slab_gap_eV": 3.122, "highest_filled_state_shares": {"Si": 0.03, "O": 0.88, "Hf": 0.0, "Lu": 0.09}, "lowest_empty_state_shares": {"Si": 0.0, "O": 0.4, "Hf": 0.59, "Lu": 0.0}, "threshold_shift_V": 1.553, "largest_force_left_eV_per_angstrom": 0.071, "dopants": {"Lu": {"effective_coordination_number": 4.84, "oxygen_bond_angstrom": 2.186, "share_of_its_oxygens_on_Si": 0.82, "share_of_its_oxygens_on_Hf": 0.41}}, "Si_O_Si_bridges": 37, "oxygens_on_one_Si": 22, "O_O_bonds": 0}, "structure_from_the_learned_potentials": {"cell_angstrom": [10.5, 10.5, 28.0], "elements": "Si O Si Si Si O O O O Si O O Si O O O O O Si O O Si O O Si Si O Si O Si O O O O Si O O Si O Si O O O Si Si O Si Si Si O Si O O O Si O O O O O O O O Si O O O O O Si O O O Hf Hf Hf Hf Hf Hf O Hf O Hf O O O O O Hf Hf O O O O Hf O O O Hf O O O O O Hf O O O O Hf Hf Hf Hf O O O O O O O O Hf O Hf O O O Hf O O O O Hf O O O O Hf O Hf O O Hf O O O O Lu Lu O O O Lu Lu", "tags": "1111011000111011111000110010011000100100011110010011110001100100001101111212212111112121222112222111121212112122121122111121122111221122222212221111111111", "positions_angstrom": [[0.275, 7.389, 11.379], [9.371, 1.15, 12.826], [6.242, 9.266, 11.298], [2.624, 7.868, 9.461], [8.864, 7.868, 6.464], [1.21, 1.956, 12.5], [1.802, 7.507, 10.83], [5.533, 2.681, 6.801], [7.373, 4.471, 6.161], [2.384, 2.802, 9.017], [3.621, 9.755, 14.507], [9.056, 4.251, 10.566], [4.599, 4.476, 12.001], [10.433, 10.126, 8.692], [3.276, 9.352, 9.524], [3.192, 1.732, 14.194], [9.615, 7.666, 10.261], [3.282, 1.58, 9.762], [8.149, 7.55, 9.533], [9.747, 3.645, 5.512], [7.304, 3.575, 8.605], [9.928, 2.061, 5.892], [5.474, 8.145, 12.131], [1.142, 0.083, 14.986], [4.35, 5.27, 8.921], [6.373, 3.944, 7.312], [1.74, 3.8, 14.106], [0.784, 9.171, 7.68], [3.167, 4.187, 8.802], [9.112, 5.133, 12.039], [0.071, 5.874, 11.968], [6.188, 0.344, 5.782], [8.029, 0.079, 7.628], [1.421, 7.861, 8.366], [2.473, 2.711, 13.098], [2.064, 2.247, 7.553], [4.922, 0.519, 8.135], [8.363, 6.193, 15.883], [10.311, 8.581, 6.543], [8.949, 4.845, 6.294], [3.718, 6.763, 9.001], [4.061, 5.557, 13.136], [7.971, 6.194, 12.284], [8.407, 4.657, 9.116], [4.17, 0.236, 9.542], [1.906, 10.106, 6.997], [2.13, 1.106, 6.42], [8.084, 0.311, 13.336], [5.07, 1.144, 6.635], [5.334, 5.141, 7.653], [3.53, 8.339, 15.248], [8.84, 1.24, 9.889], [5.285, 10.453, 10.698], [7.64, 6.006, 9.542], [7.746, 10.481, 6.022], [3.649, 1.097, 5.837], [9.071, 6.394, 5.789], [4.894, 4.997, 10.481], [8.686, 2.795, 15.506], [9.815, 1.931, 7.521], [0.899, 1.515, 5.422], [7.42, 9.872, 12.234], [9.45, 4.824, 7.851], [9.256, 0.728, 8.46], [8.181, 7.773, 7.949], [7.981, 8.925, 5.582], [3.561, 3.241, 12.048], [6.999, 1.394, 13.823], [8.751, 1.072, 5.305], [2.732, 0.475, 15.064], [7.053, 8.568, 10.072], [1.075, 3.016, 9.865], [3.191, 0.899, 16.655], [7.096, 9.184, 22.266], [5.234, 7.31, 17.232], [8.846, 6.6, 21.167], [5.343, 1.348, 21.164], [3.283, 5.074, 18.619], [5.344, 6.597, 21.168], [7.091, 0.99, 17.077], [7.482, 5.264, 18.582], [1.366, 4.459, 16.819], [1.86, 2.579, 17.598], [5.554, 8.919, 18.45], [1.842, 10.479, 22.635], [9.004, 6.439, 19.121], [0.099, 5.191, 20.688], [1.78, 6.359, 19.01], [0.095, 9.186, 22.267], [1.844, 6.598, 21.171], [0.091, 10.44, 20.683], [1.991, 1.118, 19.039], [7.411, 5.428, 14.822], [3.592, 10.435, 20.68], [0.095, 3.934, 22.269], [7.096, 2.461, 20.877], [1.842, 2.784, 22.692], [5.366, 6.06, 18.918], [7.181, 10.164, 18.591], [9.086, 3.805, 18.902], [0.132, 8.406, 12.653], [8.846, 8.035, 22.694], [1.635, 9.233, 18.427], [5.344, 10.476, 22.637], [8.616, 2.442, 17.478], [0.096, 7.717, 20.877], [9.184, 3.815, 13.02], [3.797, 3.279, 17.792], [8.842, 10.477, 22.641], [3.436, 10.094, 18.481], [8.846, 1.349, 21.166], [3.595, 9.184, 22.265], [0.031, 10.349, 18.587], [1.844, 8.038, 22.695], [5.521, 3.118, 15.394], [1.635, 3.768, 19.152], [7.096, 10.434, 20.681], [3.594, 7.71, 20.879], [3.8, 5.897, 16.851], [8.91, 9.286, 18.119], [2.142, 7.556, 14.901], [7.071, 3.324, 14.213], [0.094, 2.468, 20.874], [5.39, 2.239, 17.134], [9.427, 7.263, 15.311], [7.095, 7.711, 20.878], [8.841, 5.226, 22.638], [10.427, 8.816, 14.503], [0.062, 1.562, 17.237], [3.673, 8.694, 16.86], [5.344, 2.784, 22.691], [3.591, 5.183, 20.685], [0.121, 5.17, 18.521], [9.079, 5.17, 16.918], [7.092, 5.185, 20.683], [3.594, 2.461, 20.877], [5.342, 5.226, 22.641], [3.593, 3.933, 22.268], [8.846, 2.785, 22.694], [1.842, 1.35, 21.163], [6.763, 3.505, 17.836], [5.345, 8.036, 22.692], [7.095, 3.932, 22.266], [1.844, 5.227, 22.648], [8.756, 1.112, 19.092], [5.161, 0.991, 18.885], [4.916, 7.462, 15.085], [10.364, 2.367, 14.243], [6.11, 6.552, 13.259], [6.075, 4.182, 12.646], [7.175, 6.75, 16.983], [8.793, 9.881, 14.509], [2.73, 5.469, 14.978], [10.082, 2.327, 11.062]]}, "structure_after_r2SCAN": {"cell_angstrom": [10.5, 10.5, 28.0], "elements": "Si O Si Si Si O O O O Si O O Si O O O O O Si O O Si O O Si Si O Si O Si O O O O Si O O Si O Si O O O Si Si O Si Si Si O Si O O O Si O O O O O O O O Si O O O O O Si O O O Hf Hf Hf Hf Hf Hf O Hf O Hf O O O O O Hf Hf O O O O Hf O O O Hf O O O O O Hf O O O O Hf Hf Hf Hf O O O O O O O O Hf O Hf O O O Hf O O O O Hf O O O O Hf O Hf O O Hf O O O O Lu Lu O O O Lu Lu", "tags": "1111011000111011111000110010011000100100011110010011110001100100001101111212212111112121222112222111121212112122121122111121122111221122222212221111111111", "positions_angstrom": [[0.311, 7.417, 11.345], [9.51, 1.155, 12.901], [6.303, 9.344, 11.287], [2.64, 7.885, 9.44], [8.864, 7.868, 6.464], [1.297, 2.024, 12.5], [1.841, 7.542, 10.826], [5.533, 2.681, 6.801], [7.373, 4.471, 6.161], [2.384, 2.802, 9.017], [3.786, 9.891, 14.477], [9.086, 4.259, 10.547], [4.711, 4.504, 11.983], [10.433, 10.126, 8.692], [3.293, 9.366, 9.523], [3.175, 1.887, 14.294], [9.642, 7.682, 10.243], [3.285, 1.592, 9.773], [8.166, 7.555, 9.528], [9.747, 3.645, 5.512], [7.304, 3.575, 8.605], [9.928, 2.061, 5.892], [5.564, 8.26, 12.2], [1.273, 0.064, 15.044], [4.35, 5.27, 8.921], [6.373, 3.944, 7.312], [1.806, 3.959, 14.02], [0.784, 9.171, 7.68], [3.167, 4.187, 8.802], [9.174, 5.164, 11.984], [0.132, 5.895, 11.927], [6.188, 0.344, 5.782], [8.029, 0.079, 7.628], [1.421, 7.861, 8.366], [2.539, 2.81, 13.084], [2.064, 2.247, 7.553], [4.922, 0.519, 8.135], [8.535, 6.257, 15.837], [10.311, 8.581, 6.543], [8.949, 4.845, 6.294], [3.718, 6.763, 9.001], [4.195, 5.598, 13.124], [8.061, 6.249, 12.246], [8.406, 4.661, 9.103], [4.178, 0.253, 9.541], [1.906, 10.106, 6.997], [2.13, 1.106, 6.42], [8.172, 0.348, 13.33], [5.07, 1.144, 6.635], [5.334, 5.141, 7.653], [3.72, 8.456, 15.194], [8.848, 1.254, 9.892], [5.309, 10.492, 10.689], [7.652, 6.011, 9.55], [7.746, 10.481, 6.022], [3.649, 1.097, 5.837], [9.071, 6.394, 5.789], [4.938, 5.016, 10.464], [8.801, 2.904, 15.48], [9.815, 1.931, 7.521], [0.899, 1.515, 5.422], [7.506, 10.0, 12.163], [9.45, 4.824, 7.851], [9.256, 0.728, 8.46], [8.181, 7.773, 7.949], [7.981, 8.925, 5.582], [3.688, 3.261, 12.072], [7.114, 1.457, 13.833], [8.751, 1.072, 5.305], [2.838, 0.543, 15.084], [7.077, 8.571, 10.088], [1.08, 3.034, 9.867], [3.35, 0.973, 16.654], [7.304, 9.312, 22.217], [5.436, 7.431, 17.173], [9.054, 6.728, 21.118], [5.551, 1.476, 21.115], [3.488, 5.2, 18.564], [5.552, 6.726, 21.119], [7.297, 1.132, 17.046], [7.68, 5.39, 18.541], [1.584, 4.598, 16.784], [2.069, 2.707, 17.55], [5.772, 9.055, 18.376], [2.051, 10.607, 22.586], [9.21, 6.57, 19.07], [0.307, 5.319, 20.638], [1.985, 6.479, 18.968], [0.303, 9.315, 22.217], [2.052, 6.726, 21.122], [0.299, 10.569, 20.633], [2.175, 1.258, 19.0], [7.569, 5.508, 14.788], [3.8, 10.564, 20.631], [0.303, 4.062, 22.219], [7.304, 2.589, 20.827], [2.05, 2.913, 22.643], [5.555, 6.205, 18.88], [7.393, 10.298, 18.537], [9.274, 3.944, 18.893], [0.18, 8.441, 12.622], [9.054, 8.164, 22.644], [1.845, 9.369, 18.409], [5.552, 10.605, 22.588], [8.807, 2.592, 17.441], [0.304, 7.845, 20.827], [9.234, 3.861, 12.998], [3.998, 3.396, 17.76], [9.05, 10.605, 22.592], [3.647, 10.211, 18.425], [9.054, 1.477, 21.117], [3.803, 9.312, 22.216], [0.249, 10.5, 18.518], [2.052, 8.166, 22.646], [5.668, 3.242, 15.366], [1.827, 3.893, 19.104], [7.304, 10.562, 20.632], [3.802, 7.838, 20.83], [4.004, 6.014, 16.8], [9.132, 9.437, 18.069], [2.346, 7.654, 14.857], [7.214, 3.396, 14.149], [0.302, 2.597, 20.824], [5.601, 2.372, 17.095], [9.632, 7.309, 15.303], [7.304, 7.839, 20.828], [9.05, 5.355, 22.589], [10.515, 8.895, 14.456], [0.256, 1.728, 17.169], [3.859, 8.802, 16.815], [5.553, 2.913, 22.642], [3.799, 5.312, 20.636], [0.322, 5.294, 18.477], [9.253, 5.233, 16.88], [7.3, 5.313, 20.634], [3.802, 2.59, 20.828], [5.55, 5.354, 22.591], [3.801, 4.061, 22.219], [9.054, 2.913, 22.645], [2.05, 1.478, 21.114], [6.95, 3.641, 17.807], [5.553, 8.164, 22.642], [7.303, 4.061, 22.217], [2.052, 5.356, 22.598], [8.97, 1.25, 19.049], [5.375, 1.119, 18.861], [5.122, 7.6, 15.052], [10.48, 2.491, 14.235], [6.219, 6.624, 13.228], [6.196, 4.219, 12.6], [7.371, 6.851, 16.93], [8.811, 9.844, 14.485], [2.872, 5.565, 14.94], [10.105, 2.324, 11.065]]}, "run_times": ["melt and quench of 2 cells with the learned potential PET-MAD, 64 runs (154 atoms): 1,735 to 4,875 s each on 4 vCPUs (AMD EPYC, Intel Xeon).", "r²SCAN relaxation, 128 runs (154 atoms): 93 to 988 s each on 16 vCPUs (AMD EPYC, Intel Xeon).", "HSE06 single point, 4 runs (154 atoms): 385 to 633 s each on 16 vCPUs (AMD EPYC, Intel Xeon)."]}